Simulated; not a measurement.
{"formula": "CsRb2PdF5", "space_group": "P4/mbm", "property": "infrared spectrum", "method": {"name": "r²SCAN, from the harmonic vibrations at Γ and the Born charges", "program": "dft", "known_error": "In our tests of r²SCAN on 200 measured infrared and Raman lines of 41 crystals, half of the frequencies were within 1.6% and nine in ten within 7%, soft ones worst, but no intensity was compared with a measurement."}, "notes": ["By symmetry, the optical modes are 3A1g + 2B1g + 3B2g + 4Eg, seen in Raman spectra alone; 5A2u + 10Eu, seen in infrared spectra alone; and 3A1u + 2A2g + 4B1u + B2u, seen in neither.", "Only a few kinds of bond are examined in naming a mode's motion, so it may also stretch others.", "The lines are at their harmonic, transverse frequencies. Stability away from Γ wasn't calculated. Intensities are areas, averaged over directions and for a mole of the formula as it's written. A relative one has the largest as 100, and is null where symmetry forbids the line. Brackets give the direction of the field that is absorbed. Only the main shares of the kinetic energy are given.", "The remaining notes are on the crystal's structure and ground state.", "In our tests on compounds of Rh, Ir, Pd, Pt or Au with oxygen or a halogen, the gap in r²SCAN was typically 30 to 50% narrower than HSE06's, which may itself be too wide."], "caution": "Some of these results are doubtful; see the notes after them.", "values": {"infrared_active_lines": 15, "strongest_line_cm-1": 527, "its_intensity_km_per_mol": 330, "total_intensity_km_per_mol": 1246, "highest_polar_longitudinal_frequency_cm-1": 564, "lines": [{"frequency_cm-1": 38, "symmetry": "A1u", "relative_intensity": null, "raman_active": false, "kinetic_energy": "Cs 90%"}, {"frequency_cm-1": 42, "symmetry": "A2u (∥ c)", "relative_intensity": 18, "raman_active": false, "kinetic_energy": "Cs 62%, F 27%"}, {"frequency_cm-1": 51, "symmetry": "Eu (⊥ c)", "relative_intensity": 0, "raman_active": false, "kinetic_energy": "Cs 85%"}, {"frequency_cm-1": 59, "symmetry": "Eu (⊥ c)", "relative_intensity": 5, "raman_active": false, "kinetic_energy": "Cs 71%, Rb 21%"}, {"frequency_cm-1": 71, "symmetry": "B1g", "relative_intensity": null, "raman_active": true, "kinetic_energy": "Rb 90%"}, {"frequency_cm-1": 77, "symmetry": "B1u", "relative_intensity": null, "raman_active": false, "kinetic_energy": "Rb 53%, Pd 27%, F 20%"}, {"frequency_cm-1": 77, "symmetry": "Eg", "relative_intensity": null, "raman_active": true, "kinetic_energy": "Rb 74%, F 26%"}, {"frequency_cm-1": 79, "symmetry": "Eu (⊥ c)", "relative_intensity": 5, "raman_active": false, "kinetic_energy": "Pd 50%, F 26%", "motion": "shifts PdF₄ groups"}, {"frequency_cm-1": 80, "symmetry": "A1u", "relative_intensity": null, "raman_active": false, "kinetic_energy": "F 90%"}, {"frequency_cm-1": 85, "symmetry": "Eu (⊥ c)", "relative_intensity": 4, "raman_active": false, "kinetic_energy": "Rb 52%, Pd 28%, F 20%"}, {"frequency_cm-1": 86, "symmetry": "B1u", "relative_intensity": null, "raman_active": false, "kinetic_energy": "Rb 47%, Pd 33%, F 20%"}, {"frequency_cm-1": 88, "symmetry": "A2u (∥ c)", "relative_intensity": 6, "raman_active": false, "kinetic_energy": "F 77%"}, {"frequency_cm-1": 89, "symmetry": "Eg", "relative_intensity": null, "raman_active": true, "kinetic_energy": "F 99%", "motion": "turns PdF₄ groups"}, {"frequency_cm-1": 95, "symmetry": "A1g", "relative_intensity": null, "raman_active": true, "kinetic_energy": "Rb 99%"}, {"frequency_cm-1": 103, "symmetry": "B1g", "relative_intensity": null, "raman_active": true, "kinetic_energy": "F 90%", "motion": "turns PdF₄ groups"}, {"frequency_cm-1": 107, "symmetry": "Eg", "relative_intensity": null, "raman_active": true, "kinetic_energy": "F 75%, Rb 25%", "motion": "turns PdF₄ groups"}, {"frequency_cm-1": 108, "symmetry": "Eu (⊥ c)", "relative_intensity": 22, "raman_active": false, "kinetic_energy": "Rb 70%, Pd 16%"}, {"frequency_cm-1": 108, "symmetry": "A2g", "relative_intensity": null, "raman_active": false, "kinetic_energy": "Rb 76%, F 24%"}, {"frequency_cm-1": 120, "symmetry": "A2u (∥ c)", "relative_intensity": 29, "raman_active": false, "kinetic_energy": "Rb 62%, Pd 18%, F 18%"}, {"frequency_cm-1": 123, "symmetry": "B2g", "relative_intensity": null, "raman_active": true, "kinetic_energy": "Rb 100%"}, {"frequency_cm-1": 131, "symmetry": "A2g", "relative_intensity": null, "raman_active": false, "kinetic_energy": "F 76%, Rb 24%", "motion": "turns PdF₄ groups"}, {"frequency_cm-1": 178, "symmetry": "Eu (⊥ c)", "relative_intensity": 55, "raman_active": false, "kinetic_energy": "F 90%"}, {"frequency_cm-1": 183, "symmetry": "B2u", "relative_intensity": null, "raman_active": false, "kinetic_energy": "F 100%", "motion": "bends PdF₄ groups"}, {"frequency_cm-1": 188, "symmetry": "A1u", "relative_intensity": null, "raman_active": false, "kinetic_energy": "F 100%", "motion": "bends PdF₄ groups"}, {"frequency_cm-1": 196, "symmetry": "Eu (⊥ c)", "relative_intensity": 15, "raman_active": false, "kinetic_energy": "F 89%"}, {"frequency_cm-1": 226, "symmetry": "B2g", "relative_intensity": null, "raman_active": true, "kinetic_energy": "F 100%", "motion": "bends PdF₄ groups"}, {"frequency_cm-1": 229, "symmetry": "A1g", "relative_intensity": null, "raman_active": true, "kinetic_energy": "F 99%", "motion": "bends PdF₄ groups"}, {"frequency_cm-1": 233, "symmetry": "Eu (⊥ c)", "relative_intensity": 9, "raman_active": false, "kinetic_energy": "F 77%, Pd 23%", "motion": "bends PdF₄ groups"}, {"frequency_cm-1": 241, "symmetry": "B1u", "relative_intensity": null, "raman_active": false, "kinetic_energy": "F 87%", "motion": "bends PdF₄ groups"}, {"frequency_cm-1": 241, "symmetry": "A2u (∥ c)", "relative_intensity": 5, "raman_active": false, "kinetic_energy": "F 88%", "motion": "bends PdF₄ groups"}, {"frequency_cm-1": 247, "symmetry": "Eu (⊥ c)", "relative_intensity": 6, "raman_active": false, "kinetic_energy": "F 87%", "motion": "bends PdF₄ groups"}, {"frequency_cm-1": 473, "symmetry": "Eg", "relative_intensity": null, "raman_active": true, "kinetic_energy": "F 100%", "motion": "stretches Pd–F antisymmetrically"}, {"frequency_cm-1": 522, "symmetry": "A1g", "relative_intensity": null, "raman_active": true, "kinetic_energy": "F 100%", "motion": "stretches Pd–F symmetrically"}, {"frequency_cm-1": 523, "symmetry": "B2g", "relative_intensity": null, "raman_active": true, "kinetic_energy": "F 100%", "motion": "stretches Pd–F symmetrically"}, {"frequency_cm-1": 526, "symmetry": "B1u", "relative_intensity": null, "raman_active": false, "kinetic_energy": "F 72%, Pd 28%", "motion": "stretches Pd–F antisymmetrically"}, {"frequency_cm-1": 527, "symmetry": "A2u (∥ c)", "relative_intensity": 100, "raman_active": false, "kinetic_energy": "F 72%, Pd 28%", "motion": "stretches Pd–F antisymmetrically"}, {"frequency_cm-1": 536, "symmetry": "Eu (⊥ c)", "relative_intensity": 98, "raman_active": false, "kinetic_energy": "F 73%, Pd 27%", "motion": "stretches Pd–F antisymmetrically"}]}, "structure": {"cell": {"a": 7.552, "c": 6.399}, "sites": [["Cs", "2a", 0, 0, 0], ["Rb", "4h", 0.1749, 0.6749, 0.5], ["Pd", "2d", 0, 0.5, 0], ["F", "2b", 0, 0, 0.5], ["F", "8k", 0.3697, 0.8697, 0.2163]], "relaxed_in": "r²SCAN", "starting_structure": "a calculated one from the Materials Project"}, "ground_state": {"method": "r²SCAN", "program": "dft", "energy_above_hull_meV_per_atom": 0, "magnetic_order": "none"}, "notes_on_the_results": {"notes": ["The second strongest line, at 536 cm⁻¹, is 98% as strong as the strongest, so a small error could make them change places.", "The Born charges, as means over directions and each element's atoms, are 1.30 for Cs, 1.28 for Rb, 1.46 for Pd and −1.06 for F. A line's dipole needn't follow from the mean Born charges, since their principal values run from 0.08 to 2.15 for Pd and from −1.67 to −0.68 for F."]}, "run_times": {"this_property": ["r²SCAN DFPT Γ-point phonons, permittivity and Born charges with their ground state (18 atoms, 48 k-points, further k-points of its own for the field's response): 62 s on 16 vCPUs (AMD EPYC)."]}}